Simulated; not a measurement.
{"material": "amorphous SiO₂/largely crystalline HfO₂ with an oxide layer of 75% Y and 25% Sc", "family": "dipole layers between amorphous silica and largely crystalline hafnia", "design": {"dopant": "Y", "codopant": "Sc", "share": 25}, "added_cations_1e14_per_cm2": {"Sc": 1.81, "Y": 5.44}, "method": "Learned potentials made this structure. NEP89 quenched the two films, and PET-MAD relaxed them, and then, with every mass set to 25 u, melted the middle of the stack at 5000 K, held it at 3200 K for 4.5 ps, cooled it to 1400 K in 9 ps and then to 100 K, and relaxed it. r²SCAN at 500 eV (PAW, Γ point, dipole correction) then relaxed it for up to 12 steps, towards 0.12 eV/Å. Atoms tagged 0 stayed where the potentials put them, and those tagged 2 moved as one body. The undoped stacks' and crystalline oxides' values were calculated beforehand in the DFT code, with the same PAW files. A threshold shift is the vacuum step of a blank, which is the same stack with a layer of HfO₂, less this stack's.", "check_against_measurements": "This method missed its check: for six elements, differences between mean shifts were 0.32 V off, where 0.25 was allowed and predicting no change gives 0.44. That supports a large change's direction, and not its size. The other quantities are unchecked. Measured with Sc alone, in other stacks: −0.05 V for a whole film of its oxide, with fixed charge taken out (Adachi et al., ECS Transactions 11(4), 157, 2007). Measured with Y alone, in other stacks: −0.14 V for 0.1 nm of its oxide, and −0.22 V for 0.7 nm (Zheng et al., IEEE Transactions on Electron Devices, 2022).", "limits": "There is no silicon channel, gate metal or fixed charge, and the layer was put at the interface by hand. The potentials have no explicit long-range electrostatics. PET-MAD's energies favour large dipoles more than r²SCAN's do, so it probably exaggerates differences between layers. The slab's free faces can set its gap. The melt's height is fixed by an assumed volume for each oxide, which the added thickness mostly repeats.", "note": "This is one small glass. Its step scatters from glass to glass by 0.6 to 1.2 V, depending on the layer, so only the mean of many is a prediction. A state's shares are as the DFT code divides it among the atoms, and another division would give other shares.", "zero_of_the_shifts": "The blank only adds HfO₂ to HfO₂, which should shift nothing, yet its vacuum step lies 0.26 ± 0.05 V from that of the stack with no layer, for an unknown cause. So the zero of these shifts is unsure by about that much, and those from the blank were mostly more negative than the measured ones.", "threshold_shift_of_all_cells_V": {"mean": -0.371, "standard_error": 0.071, "cells": 128, "mean_from_the_stack_with_no_layer": -0.106}, "r2SCAN": {"vacuum_step_hafnia_less_silica_eV": -0.119, "slab_gap_eV": 3.915, "highest_filled_state_shares": {"O": 0.95, "Si": 0.0, "Hf": 0.05, "Y": 0.0, "Sc": 0.0}, "lowest_empty_state_shares": {"O": 0.64, "Si": 0.28, "Hf": 0.01, "Y": 0.07, "Sc": 0.0}, "threshold_shift_V": -0.857, "largest_force_left_eV_per_angstrom": 0.058, "dopants": {"Sc": {"effective_coordination_number": 4.73, "oxygen_bond_angstrom": 2.052, "share_of_its_oxygens_on_Si": 0.55, "share_of_its_oxygens_on_Hf": 0.55}, "Y": {"effective_coordination_number": 5.22, "oxygen_bond_angstrom": 2.25, "share_of_its_oxygens_on_Si": 0.52, "share_of_its_oxygens_on_Hf": 0.52}}, "Si_O_Si_bridges": 41, "oxygens_on_one_Si": 14, "O_O_bonds": 0}, "structure_from_the_learned_potentials": {"cell_angstrom": [10.5, 10.5, 29.0], "elements": "O O O O O O Si O Si Si Si O O O O O Si Si Si O O O O O O Si Si Si O O O Si O O O O Si O O O O Si O O O O Si Si O O Si Si O O Si O O O O O Si Si Si Si O O O Si O O O Si O O Hf O O Hf O Hf O O O Hf O Hf O O O O Hf O Hf Hf Hf Hf O O O O O O Hf O O O Hf O Hf O O O O Hf O O Hf Hf O O O Hf O O Hf O Hf O O O Hf Hf O O O Hf Hf O O O O Hf O O O O O O Y Y O O Sc Y O Y O O O Y O O Sc Y", "tags": "10111001101101000101001001100010000101111001000010001111001111100101010121112212222122111221211121121122211112112222121221122112211122122111222111111111111111111111", "positions_angstrom": [[7.944, 2.649, 9.838], [5.072, 6.774, 6.526], [4.511, 7.095, 10.125], [7.997, 2.771, 12.461], [0.604, 9.922, 10.035], [7.881, 7.636, 6.189], [1.552, 8.604, 6.532], [4.778, 8.663, 16.2], [3.263, 5.927, 9.717], [4.148, 9.952, 6.364], [6.793, 10.373, 11.22], [1.632, 8.508, 12.044], [2.979, 3.093, 6.433], [1.162, 2.917, 17.613], [3.766, 5.393, 8.256], [9.77, 1.144, 8.621], [4.413, 2.364, 6.665], [4.387, 7.632, 14.992], [8.202, 1.289, 9.025], [3.481, 4.855, 10.894], [1.189, 4.68, 8.015], [5.832, 3.13, 6.357], [1.874, 1.167, 12.45], [2.469, 7.542, 7.396], [9.342, 5.638, 5.468], [0.229, 9.03, 11.348], [3.424, 1.182, 11.974], [9.357, 4.074, 5.915], [6.7, 7.83, 8.381], [0.802, 9.751, 7.395], [1.675, 6.345, 9.71], [0.252, 5.694, 8.876], [4.373, 0.968, 5.817], [9.897, 6.681, 7.876], [2.63, 5.498, 5.933], [7.332, 6.751, 10.636], [3.447, 0.871, 8.818], [6.104, 1.355, 11.124], [2.908, 7.907, 14.379], [5.994, 3.95, 11.06], [9.089, 5.868, 12.536], [7.42, 2.819, 6.637], [1.883, 1.278, 8.635], [3.988, 2.677, 12.211], [0.444, 3.66, 5.827], [4.423, 2.023, 8.253], [1.805, 4.212, 6.558], [0.62, 0.262, 8.634], [5.891, 9.03, 10.776], [3.784, 10.035, 7.957], [9.432, 7.019, 6.336], [6.34, 7.835, 6.803], [4.18, 0.038, 12.87], [9.677, 5.354, 10.026], [6.164, 7.618, 9.921], [4.858, 5.069, 13.106], [8.34, 2.939, 5.229], [7.462, 1.465, 7.57], [10.011, 9.723, 12.635], [3.583, 0.622, 10.43], [4.582, 4.121, 11.827], [8.942, 6.443, 11.06], [5.685, 5.043, 14.528], [3.541, 6.37, 6.981], [8.438, 3.956, 7.313], [7.859, 10.483, 9.96], [2.795, 9.296, 5.659], [7.042, 2.72, 11.18], [5.598, 9.187, 6.239], [7.2, 10.252, 12.765], [0.24, 7.899, 5.792], [1.293, 1.766, 13.895], [7.627, 3.092, 21.753], [0.481, 0.578, 14.712], [2.078, 6.59, 19.58], [8.57, 8.328, 20.068], [7.626, 10.093, 21.754], [3.788, 1.338, 22.25], [1.077, 1.352, 19.764], [1.123, 6.588, 23.345], [7.67, 1.34, 23.71], [10.155, 6.59, 21.952], [10.154, 3.089, 21.954], [7.592, 3.194, 19.544], [2.417, 4.838, 23.722], [1.123, 3.088, 23.346], [0.903, 8.296, 19.823], [5.45, 3.586, 15.208], [8.856, 1.405, 20.098], [7.67, 4.84, 23.709], [6.377, 3.087, 23.34], [3.566, 6.527, 18.175], [9.04, 4.839, 22.238], [4.937, 5.0, 18.682], [7.04, 2.473, 16.29], [7.676, 10.261, 19.644], [10.477, 1.338, 23.766], [3.463, 10.074, 18.144], [5.336, 8.185, 13.769], [5.231, 1.337, 23.771], [6.375, 1.537, 19.598], [5.144, 1.353, 16.504], [1.123, 10.087, 23.346], [10.476, 4.839, 23.768], [2.377, 6.591, 21.764], [8.852, 4.804, 20.044], [0.907, 4.884, 17.024], [1.172, 4.803, 19.261], [4.778, 1.077, 18.508], [10.153, 10.088, 21.955], [10.027, 5.162, 15.535], [8.392, 2.916, 15.002], [4.901, 10.088, 21.958], [6.377, 6.587, 23.339], [2.418, 1.341, 23.723], [5.23, 8.337, 23.771], [4.592, 8.316, 18.266], [9.04, 1.338, 22.238], [3.551, 1.29, 20.125], [2.375, 3.092, 21.763], [7.628, 6.592, 21.753], [7.719, 6.446, 19.638], [6.35, 3.817, 17.791], [2.418, 8.34, 23.72], [3.79, 8.338, 22.249], [8.805, 9.993, 18.062], [10.153, 8.38, 18.083], [5.23, 4.838, 23.771], [7.669, 8.339, 23.708], [7.43, 0.603, 15.391], [2.193, 3.054, 19.545], [2.058, 10.052, 19.627], [10.476, 8.337, 23.768], [4.901, 3.088, 21.958], [6.035, 6.86, 18.563], [6.377, 10.087, 23.34], [9.041, 8.338, 22.238], [9.978, 8.297, 15.854], [5.95, 9.728, 18.754], [3.53, 8.336, 20.069], [4.902, 6.587, 21.957], [3.788, 4.838, 22.25], [2.375, 10.094, 21.764], [3.54, 4.824, 20.154], [9.751, 7.832, 10.82], [2.585, 2.135, 14.757], [8.435, 2.53, 17.767], [3.83, 3.057, 18.224], [8.557, 6.684, 15.759], [10.221, 1.291, 18.038], [0.132, 2.82, 13.516], [8.695, 6.798, 17.877], [9.163, 4.223, 13.744], [0.857, 8.964, 14.333], [0.914, 9.946, 17.883], [5.632, 10.299, 14.67], [7.245, 5.407, 14.499], [2.584, 4.74, 16.139], [0.984, 6.808, 17.748], [3.81, 8.463, 12.179], [6.321, 4.83, 20.081], [4.905, 6.163, 15.444], [3.583, 3.068, 16.089], [8.851, 1.031, 13.743]]}, "structure_after_r2SCAN": {"cell_angstrom": [10.5, 10.5, 29.0], "elements": "O O O O O O Si O Si Si Si O O O O O Si Si Si O O O O O O Si Si Si O O O Si O O O O Si O O O O Si O O O O Si Si O O Si Si O O Si O O O O O Si Si Si Si O O O Si O O O Si O O Hf O O Hf O Hf O O O Hf O Hf O O O O Hf O Hf Hf Hf Hf O O O O O O Hf O O O Hf O Hf O O O O Hf O O Hf Hf O O O Hf O O Hf O Hf O O O Hf Hf O O O Hf Hf O O O O Hf O O O O O O Y Y O O Sc Y O Y O O O Y O O Sc Y", "tags": "10111001101101000101001001100010000101111001000010001111001111100101010121112212222122111221211121121122211112112222121221122112211122122111222111111111111111111111", "positions_angstrom": [[7.923, 2.655, 9.804], [5.072, 6.774, 6.526], [4.481, 7.05, 10.109], [7.835, 2.755, 12.386], [0.607, 9.895, 9.998], [7.881, 7.636, 6.189], [1.552, 8.604, 6.532], [4.789, 8.592, 16.0], [3.218, 5.917, 9.696], [4.148, 9.952, 6.364], [6.744, 10.344, 11.126], [1.57, 8.433, 11.977], [2.979, 3.093, 6.433], [1.13, 2.84, 17.314], [3.766, 5.393, 8.256], [9.77, 1.144, 8.621], [4.413, 2.364, 6.665], [4.383, 7.553, 14.814], [8.202, 1.289, 9.025], [3.347, 4.78, 10.806], [1.189, 4.68, 8.015], [5.832, 3.13, 6.357], [1.799, 1.056, 12.307], [2.469, 7.542, 7.396], [9.342, 5.638, 5.468], [0.193, 8.991, 11.284], [3.368, 1.126, 11.928], [9.357, 4.074, 5.915], [6.7, 7.83, 8.381], [0.802, 9.751, 7.395], [1.646, 6.379, 9.673], [0.252, 5.694, 8.876], [4.373, 0.968, 5.817], [9.897, 6.681, 7.876], [2.63, 5.498, 5.933], [7.294, 6.711, 10.612], [3.447, 0.871, 8.818], [6.038, 1.309, 10.988], [2.898, 7.85, 14.232], [5.864, 3.895, 10.875], [9.086, 5.929, 12.499], [7.42, 2.819, 6.637], [1.883, 1.278, 8.635], [3.917, 2.628, 12.113], [0.444, 3.66, 5.827], [4.423, 2.023, 8.253], [1.805, 4.212, 6.558], [0.62, 0.262, 8.634], [5.841, 9.012, 10.685], [3.784, 10.035, 7.957], [9.432, 7.019, 6.336], [6.34, 7.835, 6.803], [4.128, 0.004, 12.828], [9.663, 5.334, 10.005], [6.134, 7.58, 9.904], [4.79, 5.058, 12.932], [8.34, 2.939, 5.229], [7.462, 1.465, 7.57], [9.975, 9.703, 12.548], [3.574, 0.538, 10.4], [4.485, 4.068, 11.701], [8.915, 6.447, 11.012], [5.64, 4.972, 14.334], [3.541, 6.37, 6.981], [8.438, 3.956, 7.313], [7.849, 10.462, 9.908], [2.795, 9.296, 5.659], [6.932, 2.698, 11.082], [5.598, 9.187, 6.239], [7.151, 10.215, 12.657], [0.24, 7.899, 5.792], [1.202, 1.726, 13.716], [7.534, 3.014, 21.465], [0.402, 0.591, 14.609], [1.989, 6.515, 19.307], [8.51, 8.25, 19.764], [7.533, 10.015, 21.466], [3.695, 1.26, 21.962], [0.992, 1.277, 19.452], [1.03, 6.509, 23.057], [7.577, 1.262, 23.422], [10.062, 6.511, 21.663], [10.061, 3.011, 21.665], [7.52, 3.13, 19.284], [2.324, 4.76, 23.433], [1.03, 3.009, 23.058], [0.81, 8.226, 19.562], [5.393, 3.501, 14.954], [8.775, 1.334, 19.814], [7.577, 4.762, 23.42], [6.284, 3.009, 23.052], [3.478, 6.465, 17.907], [8.947, 4.76, 21.95], [4.867, 4.945, 18.43], [6.983, 2.429, 16.079], [7.6, 10.204, 19.364], [10.384, 1.26, 23.478], [3.374, 9.988, 17.856], [5.312, 8.1, 13.575], [5.137, 1.259, 23.483], [6.308, 1.473, 19.279], [5.065, 1.287, 16.25], [1.03, 10.009, 23.058], [10.383, 4.761, 23.479], [2.283, 6.513, 21.476], [8.777, 4.737, 19.754], [0.85, 4.812, 16.767], [1.083, 4.718, 18.982], [4.69, 0.986, 18.249], [10.06, 10.009, 21.667], [9.975, 5.095, 15.289], [8.399, 2.853, 14.853], [4.808, 10.01, 21.67], [6.284, 6.508, 23.051], [2.324, 1.263, 23.434], [5.137, 8.258, 23.483], [4.516, 8.238, 18.049], [8.947, 1.26, 21.95], [3.46, 1.207, 19.841], [2.282, 3.014, 21.475], [7.534, 6.514, 21.465], [7.644, 6.372, 19.357], [6.287, 3.793, 17.517], [2.325, 8.262, 23.432], [3.696, 8.259, 21.96], [8.72, 9.934, 17.78], [10.044, 8.305, 17.863], [5.137, 4.759, 23.483], [7.576, 8.261, 23.42], [7.402, 0.552, 15.246], [2.117, 2.974, 19.265], [1.965, 9.977, 19.343], [10.383, 8.258, 23.48], [4.808, 3.01, 21.67], [5.945, 6.797, 18.346], [6.284, 10.008, 23.052], [8.948, 8.26, 21.95], [9.908, 8.254, 15.616], [5.856, 9.659, 18.526], [3.43, 8.266, 19.803], [4.808, 6.509, 21.668], [3.695, 4.759, 21.962], [2.282, 10.016, 21.476], [3.444, 4.752, 19.868], [9.693, 7.837, 10.704], [2.514, 2.128, 14.513], [8.388, 2.498, 17.525], [3.777, 2.98, 17.971], [8.521, 6.638, 15.458], [10.157, 1.219, 17.713], [0.051, 2.747, 13.247], [8.596, 6.726, 17.578], [9.11, 4.159, 13.569], [0.854, 8.964, 14.257], [0.828, 9.85, 17.593], [5.598, 10.238, 14.564], [7.196, 5.304, 14.275], [2.539, 4.704, 15.896], [0.887, 6.734, 17.493], [3.744, 8.447, 12.078], [6.237, 4.75, 19.826], [4.9, 6.09, 15.28], [3.521, 3.021, 15.869], [8.798, 0.982, 13.612]]}, "run_times": ["melt and quench of 2 cells with the learned potential PET-MAD, 64 runs (164 atoms): 2,374 to 6,176 s each on 4 vCPUs (AMD EPYC, Intel Xeon).", "r²SCAN relaxation, 128 runs (164 atoms): 116 to 1,543 s each on 16 vCPUs (AMD EPYC, Intel Xeon).", "HSE06 single point, 4 runs (164 atoms): 417 to 856 s each on 16 vCPUs (AMD EPYC, Intel Xeon)."]}